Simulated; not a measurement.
{"material": "amorphous SiO₂/largely crystalline HfO₂ with an oxide layer of 50% Dy and 50% Gd", "family": "dipole layers between amorphous silica and largely crystalline hafnia", "design": {"dopant": "Dy", "codopant": "Gd", "share": 50}, "added_cations_1e14_per_cm2": {"Dy": 3.63, "Gd": 3.63}, "method": "Learned potentials made this structure. NEP89 quenched the two films, and PET-MAD relaxed them, and then, with every mass set to 25 u, melted the middle of the stack at 5000 K, held it at 3200 K for 4.5 ps, cooled it to 1400 K in 9 ps and then to 100 K, and relaxed it. r²SCAN in VASP at 420 eV (PAW, Γ point, dipole correction) then relaxed it for up to 12 steps, towards 0.12 eV/Å. Atoms tagged 0 stayed where the potentials put them, and those tagged 2 moved as one body. A threshold shift is the vacuum step of a blank, which is the same stack with a layer of HfO₂, less this stack's. The learned potential is poor for open 4f shells, so it melted Y in place of Dy, and only the DFT relaxation tells the two apart. There Dy is trivalent, with its 4f electrons held in the core, so their levels are left out of the gap. The learned potential is poor for open 4f shells, so it melted Y in place of Gd, and only the DFT relaxation tells the two apart. There Gd is trivalent, with its 4f electrons held in the core, so their levels are left out of the gap. Our DFT code has no PAW file of Eu, Gd or Yb with 4f in the core, so VASP calculated these cells. The undoped ones are our DFT code's.", "check_against_measurements": "This method missed its check: for six elements, differences between mean shifts were 0.32 V off, where 0.25 was allowed and predicting no change gives 0.44. That supports a large change's direction, and not its size. The other quantities are unchecked. Measured with Dy alone, in other stacks: about −0.25 V from a 1 nm cap, of which an unknown share reached the interface (Van Elshocht et al., Journal of Vacuum Science and Technology B 27, 209, 2009). Measured with Gd alone, in other stacks: about −0.35 V from a cap of unknown dose, though +0.11 V without the gate's silicon overlayer (Caraveo-Frescas et al., Applied Physics Letters, 2012).", "limits": "There is no silicon channel, gate metal or fixed charge, and the layer was put at the interface by hand. The potentials have no explicit long-range electrostatics. PET-MAD's energies favour large dipoles more than r²SCAN's do, so it probably exaggerates differences between layers. The slab's free faces can set its gap. The melt's height is fixed by an assumed volume for each oxide, which the added thickness mostly repeats.", "note": "This is one small glass. Its step scatters from glass to glass by 0.6 to 1.2 V, depending on the layer, so only the mean of many is a prediction. A state's shares are of its weight inside VASP's PAW spheres, and another division would give other shares.", "caution": "Some of these results are doubtful; see the notes after them.", "zero_of_the_shifts": "The blank only adds HfO₂ to HfO₂, which should shift nothing, yet its vacuum step lies 0.26 ± 0.05 V from that of the stack with no layer, for an unknown cause. So the zero of these shifts is unsure by about that much, and those from the blank were mostly more negative than the measured ones.", "threshold_shift_of_all_cells_V": {"mean": -0.397, "standard_error": 0.07, "cells": 128, "mean_from_the_stack_with_no_layer": -0.133}, "r2SCAN": {"vacuum_step_hafnia_less_silica_eV": -2.159, "slab_gap_eV": 4.213, "highest_filled_state_shares": {"Si": 0.0, "O": 0.93, "Hf": 0.0, "Dy": 0.04, "Gd": 0.03}, "lowest_empty_state_shares": {"Si": 0.0, "O": 0.15, "Hf": 0.83, "Dy": 0.01, "Gd": 0.01}, "threshold_shift_V": 0.465, "largest_force_left_eV_per_angstrom": 0.213, "dopants": {"Dy": {"effective_coordination_number": 5.48, "oxygen_bond_angstrom": 2.273, "share_of_its_oxygens_on_Si": 0.75, "share_of_its_oxygens_on_Hf": 0.42}, "Gd": {"effective_coordination_number": 4.86, "oxygen_bond_angstrom": 2.241, "share_of_its_oxygens_on_Si": 0.55, "share_of_its_oxygens_on_Hf": 0.55}}, "Si_O_Si_bridges": 37, "oxygens_on_one_Si": 22, "O_O_bonds": 0}, "structure_from_the_learned_potentials": {"cell_angstrom": [10.5, 10.5, 30.0], "elements": "Si O O O O O Si O O O O O Si Si O Si O O O Si O O O Si O Si Si Si O O Si Si O Si Si Si O O O Si Si O Si O O Si O O O O O Si O Si O O O O Si O Si O Si O O O O O O O O O O O O O O O Hf Hf O O O O O Hf Hf Hf Hf O O O O O O O Hf O Hf Hf O Hf O Hf Hf O O O O O Hf O O O O O O Hf O O O Hf O O Hf Hf O Hf O O Hf O Hf Hf O Hf O O O O O O Hf Hf O O O O Dy Dy Gd O Dy Gd Gd O Dy O O O Gd O O O", "tags": "11011111001111111000010010000111011000100000100000101010101000101110011111122212122121211121221121222221222111211212211212111112221221221112221111111111111111111111", "positions_angstrom": [[0.316, 1.223, 11.758], [2.666, 4.221, 15.09], [5.498, 1.942, 8.053], [5.473, 7.405, 11.934], [1.174, 2.21, 12.68], [3.607, 8.016, 10.098], [2.575, 6.89, 9.643], [10.31, 5.503, 11.122], [8.62, 5.064, 6.954], [3.021, 6.167, 8.26], [4.494, 1.593, 13.885], [8.908, 2.005, 14.592], [4.967, 8.486, 10.866], [8.228, 1.463, 13.233], [7.708, 2.742, 12.386], [6.395, 5.114, 15.489], [7.767, 5.307, 11.742], [2.45, 4.68, 6.05], [6.457, 4.384, 8.282], [3.416, 8.642, 6.514], [3.221, 0.674, 7.693], [8.407, 6.016, 9.362], [1.993, 8.897, 7.31], [6.089, 3.212, 7.231], [9.733, 3.52, 19.604], [8.752, 9.887, 7.576], [2.376, 6.126, 6.745], [6.188, 8.374, 8.065], [5.011, 3.895, 6.228], [3.741, 1.673, 10.153], [1.164, 5.996, 11.873], [5.749, 0.663, 14.431], [9.232, 0.253, 6.276], [8.874, 6.185, 10.868], [2.16, 5.682, 14.573], [0.744, 7.982, 7.837], [3.233, 3.182, 8.046], [9.786, 8.64, 7.748], [1.101, 7.586, 9.374], [7.53, 5.58, 8.069], [8.826, 3.444, 6.855], [0.48, 1.343, 7.893], [0.002, 1.269, 6.334], [3.533, 9.895, 5.484], [1.033, 7.459, 12.481], [3.462, 3.5, 6.447], [7.404, 2.807, 6.383], [4.726, 8.61, 7.448], [8.807, 0.345, 8.895], [3.287, 2.171, 5.54], [5.187, 4.18, 15.932], [3.953, 1.818, 8.595], [9.374, 0.657, 12.398], [2.821, 0.724, 6.087], [2.376, 5.805, 10.821], [9.991, 2.781, 5.927], [1.175, 10.364, 11.689], [9.069, 2.975, 8.397], [8.005, 4.234, 12.944], [6.768, 6.92, 7.647], [9.789, 1.638, 8.954], [0.836, 6.633, 6.907], [8.952, 9.018, 15.634], [7.237, 9.408, 7.402], [4.663, 9.838, 11.673], [10.39, 1.947, 10.398], [8.72, 7.628, 11.592], [3.229, 7.18, 5.833], [1.272, 0.677, 5.573], [6.755, 4.767, 13.891], [1.941, 1.799, 15.557], [6.094, 8.612, 9.666], [8.899, 5.575, 20.923], [6.465, 4.909, 20.367], [8.01, 1.596, 20.938], [10.028, 5.277, 24.467], [1.971, 5.282, 24.506], [7.539, 3.534, 22.698], [3.136, 8.358, 18.95], [0.823, 0.027, 24.087], [10.044, 10.31, 18.63], [10.066, 3.526, 22.509], [1.972, 8.776, 24.506], [9.369, 4.445, 13.688], [4.773, 5.288, 24.448], [0.713, 9.921, 20.358], [3.404, 8.781, 22.972], [9.084, 1.645, 19.218], [1.116, 3.303, 20.54], [7.299, 6.772, 18.842], [4.774, 1.788, 24.45], [6.722, 8.786, 20.634], [10.065, 7.028, 22.51], [4.814, 7.033, 22.489], [7.458, 0.176, 18.94], [4.999, 0.763, 19.574], [8.656, 5.284, 22.994], [9.616, 8.649, 20.694], [8.656, 1.784, 22.994], [0.824, 7.029, 24.088], [7.542, 7.036, 22.698], [6.064, 0.036, 24.081], [4.773, 8.786, 24.446], [0.617, 6.829, 17.274], [0.825, 3.528, 24.088], [2.285, 0.028, 22.688], [4.813, 3.532, 22.493], [1.033, 7.894, 19.117], [4.19, 1.763, 17.257], [9.924, 5.963, 18.607], [6.066, 3.535, 24.081], [9.711, 2.058, 17.092], [2.594, 9.024, 20.816], [7.213, 5.286, 24.511], [6.369, 1.619, 15.651], [2.288, 3.532, 22.691], [10.029, 8.784, 24.466], [6.016, 6.811, 20.466], [1.94, 3.057, 18.739], [1.975, 1.778, 24.506], [5.173, 9.851, 15.129], [6.066, 7.036, 24.078], [0.292, 1.373, 20.434], [2.854, 1.988, 20.933], [0.078, 6.621, 20.508], [3.202, 1.557, 19.044], [0.849, 5.816, 15.562], [3.405, 1.781, 22.974], [7.216, 1.788, 24.516], [7.538, 0.038, 22.7], [3.82, 2.679, 15.562], [7.213, 8.787, 24.512], [3.404, 5.283, 22.974], [6.473, 0.241, 20.752], [2.285, 7.031, 22.687], [8.656, 8.787, 22.992], [4.675, 8.976, 17.776], [3.176, 6.86, 14.441], [8.504, 8.292, 14.261], [4.812, 0.034, 22.493], [10.033, 1.778, 24.462], [10.064, 0.024, 22.507], [8.077, 4.832, 19.222], [7.975, 2.711, 16.379], [4.265, 6.934, 19.672], [9.652, 8.027, 16.768], [10.243, 9.898, 15.113], [7.754, 4.689, 16.312], [8.39, 8.692, 18.713], [7.029, 7.057, 13.172], [0.711, 0.507, 16.781], [6.986, 0.436, 13.408], [10.133, 8.92, 12.763], [3.274, 0.818, 11.956], [4.374, 7.923, 15.844], [7.789, 9.67, 16.538], [0.573, 3.304, 14.436], [2.149, 10.42, 18.581], [1.467, 5.278, 20.775], [7.538, 2.885, 18.316], [5.838, 0.215, 17.448], [6.144, 6.704, 15.38], [2.523, 7.533, 17.122], [1.526, 5.06, 13.164]]}, "structure_after_r2SCAN": {"cell_angstrom": [10.5, 10.5, 30.0], "elements": "Si O O O O O Si O O O O O Si Si O Si O O O Si O O O Si O Si Si Si O O Si Si O Si Si Si O O O Si Si O Si O O Si O O O O O Si O Si O O O O Si O Si O Si O O O O O O O O O O O O O O O Hf Hf O O O O O Hf Hf Hf Hf O O O O O O O Hf O Hf Hf O Hf O Hf Hf O O O O O Hf O O O O O O Hf O O O Hf O O Hf Hf O Hf O O Hf O Hf Hf O Hf O O O O O O Hf Hf O O O O Dy Dy Gd O Dy Gd Gd O Dy O O O Gd O O O", "tags": "11011111001111111000010010000111011000100000100000101010101000101110011111122212122121211121221121222221222111211212211212111112221221221112221111111111111111111111", "positions_angstrom": [[0.29, 0.831, 11.695], [2.876, 3.497, 14.769], [5.498, 1.942, 8.053], [5.621, 7.191, 11.948], [1.15, 1.729, 12.718], [3.651, 7.832, 10.214], [2.557, 6.803, 9.676], [10.319, 5.201, 11.081], [8.62, 5.064, 6.954], [3.021, 6.167, 8.26], [4.527, 0.929, 14.062], [8.919, 1.464, 14.63], [5.052, 8.287, 10.919], [8.224, 0.963, 13.247], [7.678, 2.234, 12.404], [6.474, 4.386, 15.538], [7.794, 4.869, 11.75], [2.45, 4.68, 6.05], [6.457, 4.384, 8.282], [3.416, 8.642, 6.514], [3.221, 0.674, 7.693], [8.359, 5.918, 9.416], [1.993, 8.897, 7.31], [6.089, 3.212, 7.231], [9.764, 2.58, 19.743], [8.752, 9.887, 7.576], [2.376, 6.126, 6.745], [6.188, 8.374, 8.065], [5.011, 3.895, 6.228], [3.766, 1.57, 10.152], [1.169, 5.647, 11.878], [5.796, -0.034, 14.504], [9.232, 0.253, 6.276], [8.859, 5.854, 10.918], [2.284, 4.985, 14.497], [0.744, 7.982, 7.837], [3.233, 3.182, 8.046], [9.786, 8.64, 7.748], [1.118, 7.559, 9.378], [7.53, 5.58, 8.069], [8.826, 3.444, 6.855], [0.48, 1.343, 7.893], [0.002, 1.269, 6.334], [3.533, 9.895, 5.484], [1.031, 7.063, 12.599], [3.462, 3.5, 6.447], [7.404, 2.807, 6.383], [4.726, 8.61, 7.448], [8.807, 0.345, 8.895], [3.287, 2.171, 5.54], [5.276, 3.417, 15.984], [3.953, 1.818, 8.595], [9.386, 0.215, 12.377], [2.821, 0.724, 6.087], [2.346, 5.631, 10.771], [9.991, 2.781, 5.927], [1.169, 9.996, 11.543], [9.069, 2.975, 8.397], [8.029, 3.736, 12.91], [6.768, 6.92, 7.647], [9.789, 1.638, 8.954], [0.836, 6.633, 6.907], [9.071, 8.261, 15.776], [7.237, 9.408, 7.402], [4.739, 9.624, 11.75], [10.352, 1.764, 10.453], [8.705, 7.233, 11.754], [3.229, 7.18, 5.833], [1.272, 0.677, 5.573], [6.799, 4.224, 13.906], [1.9, 1.274, 15.657], [6.106, 8.528, 9.677], [8.971, 4.624, 21.05], [6.513, 3.986, 20.496], [8.041, 0.655, 21.076], [10.071, 4.294, 24.581], [2.014, 4.299, 24.62], [7.582, 2.551, 22.812], [3.175, 7.452, 19.062], [0.866, -0.956, 24.201], [10.128, 9.413, 18.774], [10.109, 2.543, 22.623], [2.015, 7.793, 24.62], [9.422, 3.898, 13.611], [4.816, 4.305, 24.562], [0.764, 9.005, 20.487], [3.447, 7.798, 23.085], [9.109, 0.716, 19.346], [1.123, 2.325, 20.682], [7.379, 5.852, 18.999], [4.817, 0.805, 24.563], [6.768, 7.834, 20.797], [10.108, 6.045, 22.624], [4.857, 6.05, 22.603], [7.535, -0.784, 19.117], [5.125, -0.028, 19.72], [8.699, 4.301, 23.108], [9.702, 7.684, 20.797], [8.699, 0.801, 23.108], [0.867, 6.046, 24.202], [7.584, 6.053, 22.812], [6.107, -0.947, 24.195], [4.816, 7.802, 24.559], [0.696, 5.942, 17.366], [0.868, 2.545, 24.202], [2.328, -0.955, 22.802], [4.856, 2.548, 22.607], [1.096, 6.934, 19.206], [4.154, 0.918, 17.321], [9.976, 5.055, 18.689], [6.109, 2.552, 24.195], [9.666, 1.13, 17.252], [2.606, 8.017, 20.952], [7.256, 4.303, 24.625], [6.467, 0.824, 15.775], [2.331, 2.548, 22.805], [10.072, 7.801, 24.58], [6.072, 5.887, 20.587], [1.91, 2.033, 18.86], [2.018, 0.794, 24.62], [5.291, 9.098, 15.157], [6.109, 6.053, 24.192], [0.272, 0.438, 20.614], [2.859, 1.003, 21.063], [0.133, 5.674, 20.612], [3.301, 0.654, 19.187], [1.045, 4.95, 15.624], [3.448, 0.798, 23.088], [7.259, 0.804, 24.63], [7.58, -0.946, 22.813], [3.812, 1.985, 15.669], [7.256, 7.804, 24.626], [3.447, 4.3, 23.088], [6.539, -0.707, 20.892], [2.328, 6.048, 22.8], [8.698, 7.804, 23.106], [4.676, 8.22, 17.927], [3.252, 6.211, 14.461], [8.581, 7.654, 14.363], [4.855, -0.949, 22.606], [10.076, 0.795, 24.576], [10.107, -0.959, 22.621], [8.126, 3.914, 19.37], [8.016, 1.911, 16.489], [4.354, 6.05, 19.739], [9.784, 7.166, 16.812], [10.323, 9.215, 15.289], [7.834, 3.876, 16.324], [8.487, 7.766, 18.811], [7.026, 6.554, 13.268], [0.867, -0.174, 16.942], [7.034, -0.119, 13.45], [10.127, 8.506, 12.867], [3.267, 0.571, 11.928], [4.44, 7.193, 15.947], [7.893, 8.818, 16.723], [0.569, 2.775, 14.462], [2.241, 9.511, 18.792], [1.491, 4.301, 20.9], [7.559, 2.019, 18.427], [5.938, -0.569, 17.572], [6.223, 5.982, 15.545], [2.586, 6.669, 17.227], [1.525, 4.593, 13.081]]}, "notes_on_the_results": {"known_limit": "Where our DFT code holds a lanthanide's 4f shell in the core, it uses pslibrary's PAW files with an added f projector. That projector was set by agreement with VASP, so a repeat in VASP isn't wholly independent. "}, "run_times": ["melt and quench of 2 cells with the learned potential PET-MAD, 64 runs (164 atoms): 2,118 to 5,476 s each on 4 vCPUs (AMD EPYC, Intel Xeon).", "r²SCAN relaxation in VASP, 128 runs (164 atoms): 1,031 to 5,583 s each on 16 vCPUs (AMD EPYC, Intel Xeon).", "HSE06 single point in VASP, 4 runs (164 atoms): 1,487 to 2,239 s each on 16 vCPUs (AMD EPYC)."]}